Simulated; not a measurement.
{"fragment": "H", "formula": "H", "covered_by": "CH3C*, 6 in the cell, or 6.0 a nm²", "face": "Rh(111)", "about": "Part of a network of reactions for the thermal atomic layer deposition of Rh on itself. The slab was cut from the crystal at rev-vdW-DF2's lattice (a = 3.811 Å), and is 6.6 Å thick, with its lowest 50% of atoms held. In rev-vdW-DF2's tests of this slab with Cl, CO and an adatom, a finer k-mesh than the energies' moved an energy of adsorption by up to 0.01 eV (0.6%), a wider cell (where the site was the same) by 0.04 eV (2.1%), and more held layers by 0.06 eV (3.0%), where the percentages are of those energies' mean size. The clean slab has no moment in rev-vdW-DF2, but r²SCAN+rVV10 has a magnetic state that is 3 meV an atom lower, which isn't used.", "method": "Plane-wave PAW DFT in our DFT code. rev-vdW-DF2 made the structures and vibrations, from starts that learned potentials proposed, and r²SCAN+rVV10, optB88-vdW and RPBE are single points on those structures. optB88-vdW is close kin to rev-vdW-DF2, so their agreement shows little. RPBE has no dispersion, so it binds large fragments too weakly, to the slab and to each other. A star marks what is adsorbed. Energies are electronic, with no zero-point energy unless they say so. PET-MAD ran with D3 dispersion. The slab is Rh64, with its lowest 32 atoms held, in a cell of 1.01 nm² by 22.5 Å, with a dipole correction. Its k-mesh is 2×2 shifted for structures and 3×3 shifted for energies, which are extrapolated from a Gaussian smearing of 0.2 eV. Each energy had a search for lower electronic states. rev-vdW-DF2's also tested for a magnet, and the other methods have spin only where it found one. In a bond or a structure the slab's atoms are marked (s) and the layer's (l), and z is from the slab's highest atom under the layer alone. Atoms count as bonded within 1.22 times the sum of their covalent radii plus 0.1 Å, and hollows of different stacking aren't told apart. Wavenumbers are with the slab held still, so by the reduced mass the stretch of a bond to one of its atoms is too low, by up to about half where that atom is much the lighter. The layer is held still too, so the stretch of a heavy atom's bond to one of its light atoms can be several times too low. The layer's copies are spectators, and whatever the equation names is added to them. Every structure has that same count, which stay whole on the slab but are arranged anew, and its energy is taken against the layer alone, as its own search arranged it, which needn't be the lowest way. What is added can squeeze the spectators into the rest of a small cell, which can cost more than on a wide face at this coverage. Only a metal atom that is added, bare or in a complex, may bond to spectators, and not if one of its ligands is their like. Any other bond to one counts as another species, and so as another step. Whether such a layer would form, or last at a process's temperature, isn't tested here.", "the_layer_alone_in_rev-vdW-DF2": {"copies_by_their_bonds": {"C to 3 Rh": 6}}, "known_errors": ["Against 9 binding energies of H, O and small molecules on Ru, Rh and Ir, derived from measurements, the mean absolute error was 0.33 eV (29% of the mean size) in rev-vdW-DF2, 0.49 (43%) in r²SCAN+rVV10, 0.33 (29%) in optB88-vdW and 0.29 (25%) in RPBE. In rev-vdW-DF2, all of them were too strong. RPBE's error is mostly that of NH₃ and two alkanes, which it binds too weakly or not at all. In rev-vdW-DF2, 7 differences between them of over 0.2 eV (0.61 on average) were 25% off, and 100% had the right sign. So rev-vdW-DF2 missed our pass mark (0.2 eV and 25%, with differences under 50% off and 85% right in sign). Trends between faces are barely tested. No measured case had a halogen, a precursor or a large ligand, or was on Mo or a compound.", "That check is of clean faces. Among spectators only two values were checked, water's binding among O on Ru and CO's barrier to burning among O on Rh (with 0.44 of a layer, against the measured 0.5), and the mean absolute error was 0.18 eV (20% of the mean size) in rev-vdW-DF2, 0.33 (37%) in r²SCAN+rVV10, 0.18 (21%) in optB88-vdW and 0.27 (30%) in RPBE. These are too few for a pass.", "A lower arrangement may exist. A fragment that is no step's reactant has seldom had such a start.", "Of 161 random states and tops on covered faces, a search twice as long from another seed found one lower by over 0.1 eV for 29 (18%), by 1.12 eV at most, and only a higher one for 25. It found one for 1 of the 2 that had none.", "In 14 random cases with no spin in the narrower cells, VASP's r²SCAN+rVV10 gave the saddles' heights over their two ends within 0.008 eV of this program's on average (1.0% of their mean size), and 0.04 eV at worst."], "search": "The learned potential PET-MAD relaxed 56 starts, and then 32 changes to the lowest. Another learned potential relaxed the lowest again. DFT relaxed 4 of the proposed structures.", "reaction": "0.5 H2(g) → H*", "its_energy_eV": {"covered": {"rev-vdW-DF2": -0.51, "r²SCAN+rVV10": -0.64, "optB88-vdW": -0.44, "RPBE": -0.34, "range": "0.30 eV, 62% of their mean size (0.20 eV without RPBE)", "signs": "agree"}, "clean": {"rev-vdW-DF2": -0.52, "r²SCAN+rVV10": -0.64, "optB88-vdW": -0.46, "RPBE": -0.37}}, "rise_from_the_clean_face_eV": {"rev-vdW-DF2": 0.01, "r²SCAN+rVV10": -0.01, "optB88-vdW": 0.02, "RPBE": 0.04, "range": "0.05 eV, of values near zero (0.03 eV without RPBE)", "signs": "too near zero to tell"}, "in_rev-vdW-DF2": {"bonded": "H to 3 Rh", "bonded_on_the_clean_face": "H to 3 Rh", "bonds_to_the_slab_Å": {"H1–Rh(s)": [1.85, 1.86, 1.88]}, "bader_charge_e": -0.17, "work_function_eV": {"the_layer_alone": 3.76, "with_it": 3.76}, "wavenumbers_cm-1": "684 781 1108", "to_the_nearest_spectators_Å": ["H1–C(l) 2.77", "H1–C(l) 3.13", "H1–H(l) 3.56"], "structure_Å": "H1 0.00 0.00 0.91; Rh(s) 0.01 -1.53 -0.14; Rh(s) -1.37 0.82 -0.07; Rh(s) 1.34 0.86 -0.02; C(l) 1.32 2.41 1.23; C(l) -2.70 1.56 1.19; H(l) 2.91 -0.19 2.96"}, "run_times": ["a search for a fragment's layers with the learned potential PET-MAD (124 atoms): 2,012 s on 16 vCPUs (AMD EPYC).", "anneals by molecular dynamics, and relaxations with a learned potential, and not DFT (94 atoms): 91 s on one shared H100.", "relaxations with a learned potential, and not DFT, 2 runs (94 to 95 atoms): 1 to 2 s each on one shared H100.", "rev-vdW-DF2 relaxation of a slab in our DFT code, 8 runs (94 to 95 atoms): 40 to 86 s each on 16 vCPUs (AMD EPYC, Intel Xeon).", "rev-vdW-DF2 single point on a slab in our DFT code, with a search for lower electronic states, 3 runs (94 to 95 atoms): 53 to 242 s each on 16 vCPUs (AMD EPYC).", "a search for a fragment's poses with the learned potential PET-MAD (65 atoms): 43 s on 16 vCPUs (AMD EPYC).", "a search for a fragment's poses among spectators with the learned potential PET-MAD (95 atoms): 141 s on 16 vCPUs (AMD EPYC).", "r²SCAN+rVV10 single point on a slab in our DFT code, with a search for lower electronic states, 2 runs (94 to 95 atoms): 163 to 216 s each on 16 vCPUs (AMD EPYC, Intel Xeon).", "optB88-vdW single point on a slab in our DFT code, with a search for lower electronic states, 2 runs (94 to 95 atoms): 43 to 48 s each on 16 vCPUs (AMD EPYC).", "RPBE single point on a slab in our DFT code, with a search for lower electronic states, 2 runs (94 to 95 atoms): 45 to 75 s each on 16 vCPUs (AMD EPYC, Intel Xeon).", "rev-vdW-DF2 force constants of an adsorbate by finite differences in our DFT code (95 atoms): 112 s on 16 vCPUs (Intel Xeon)."]}